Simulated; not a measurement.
{"formula": "NiMoO4", "space_group": "C2/m", "property": "magnetic ground state among collinear orders", "method": {"name": "r²SCAN+U (U = 2.4 eV on Ni and 2.7 eV on Mo)", "program": "dft", "known_error": "On oxides and halides with a U in our tests, it told rightly whether a magnet has a net moment or is an antiferromagnet in 158 of 184, missed measured ordered moments by 0.3 μB on average, and gave an order to 10 of 11 that really have none."}, "notes": ["The moments are spins alone, and a site's is that within a sphere whose radius is about 0.4 of its atom's shortest bond.", "A label such as Ni1 counts that element's sites, in the structure's order.", "In our tests on oxides of divalent Mn or Ni, the gap in r²SCAN with a U was mostly too narrow, by up to 1.8 eV."], "caution": "Some of these results are doubtful; see the notes after them.", "values": {"magnetic_order": "ferromagnetic", "kind_of_order_is_decided_in_this_method": false, "net_moment_μB_per_formula_unit": 2.0, "magnetisation_T": 0.32, "site_moments_μB": {"Ni1": 1.69, "Ni2": 1.69, "Mo1": 0.03, "Mo2": 0.03, "O1": 0.09, "O3": 0.06, "O4": 0.04, "O5": 0.04}, "list_of_orders": [{"order": "spins opposed in none of the Ni1–Ni2 pairs at 2.98 Å, all of the Ni2–Ni2 pairs at 4.92 Å, none of the Ni1–Ni1 pairs at 4.94 Å and all of the Ni2–Ni2 pairs at 5.05 Å", "energy_meV_per_magnetic_atom": -0.4}, {"order": "parallel spins", "energy_meV_per_magnetic_atom": 0}, {"order": "spins opposed in none of the Ni1–Ni2 pairs at 2.98 Å, half of the Ni2–Ni2 pairs at 4.92 Å, half of the Ni1–Ni1 pairs at 4.94 Å and all of the Ni2–Ni2 pairs at 5.05 Å", "energy_meV_per_magnetic_atom": 0.0}, {"order": "spins opposed in all of the Ni1–Ni2 pairs at 2.98 Å, all of the Ni2–Ni2 pairs at 4.92 Å, none of the Ni1–Ni1 pairs at 4.94 Å and all of the Ni2–Ni2 pairs at 5.05 Å", "energy_meV_per_magnetic_atom": 2.7}]}, "structure": {"cell": {"a": 9.611, "b": 8.793, "c": 7.65, "beta": 114.03}, "sites": [["Ni", "4g", 0, 0.1856, 0], ["Ni", "4i", 0.1852, 0, 0.3426], ["Mo", "4h", 0, 0.2188, 0.5], ["Mo", "4i", 0.2194, 0, 0.8619], ["O", "4i", 0.1503, 0, 0.0603], ["O", "4i", 0.1529, 0, 0.5888], ["O", "8j", 0.0011, 0.1513, 0.7368], ["O", "8j", 0.1559, 0.3381, 0.5793], ["O", "8j", 0.1613, 0.3443, 0.0783]], "relaxed_in": "r²SCAN+U (U = 2.4 eV on Ni and 2.7 eV on Mo)", "starting_structure": "a calculated one from the Materials Project"}, "ground_state": {"method": "r²SCAN+U", "program": "dft", "energy_above_hull_meV_per_atom": 0}, "notes_on_the_results": {"notes": ["By their coarse meshes of k-points, the list's energies can be several meV off.", "The magnetic order is undecided, since the lowest states are too close to rank with confidence. One of them has opposed spins and no net moment, and the values are for another.", "No state is clearly lower than this one, of those found from 24 collinear starts. The list's distances and energies, per Ni, are from rougher runs with fewer k-points, on the structure relaxed from parallel spins. With the full k-points, and relaxed only where that promised a gain, the best other state lies 0.4 meV per Ni lower. That is so slight that parallel spins are shown by convention. The gap depends on the order: in r²SCAN+U and on the same k-points, another state, with opposed spins and no net moment, has a gap that is 0.14 eV wider. The list leaves out further states, from +0.5 up."]}}